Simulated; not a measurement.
{"material": "InAs/Hg₀.₃₁₂₅Zn₀.₆₈₇₅Se₀.₇₅Te₀.₂₅ on Cd₀.₀₆₂₅Mg₀.₉₃₇₅Se(110)", "family": "junctions between semiconductors of different families", "design": {"substrate": "Cd0.0625Mg0.9375Se", "face": "110", "first": "InAs", "second": "Hg0.3125Zn0.6875Se0.75Te0.25"}, "junction": "InAs/Hg₀.₃₁₂₅Zn₀.₆₈₇₅Se₀.₇₅Te₀.₂₅ on Cd₀.₀₆₂₅Mg₀.₉₃₇₅Se(110)", "substrate": "Cd0.0625Mg0.9375Se", "face": "110", "method": "VASP. Each layer is strained to the substrate's lattice and relaxed in r²SCAN+rVV10. Its band edges are HSE06's, plus the shift that spin–orbit coupling gives the valence edge in r²SCAN. A superlattice of the two, relaxed in r²SCAN, lines them up. An alloy's conduction edge is the centre of its lowest unfolded valley. Its valence edge comes from the centre of its cell's three top levels, split again by the standard three-band formula, with its parents' calculated splitting under this strain and the cell's own strength of spin–orbit coupling.", "check_against_measurements": {"summary": "Against 14 measured junctions between families, the barrier for holes missed by 0.38 eV on average and by up to 0.75. Ten have germanium or its tin alloy as one side, six of them from one laboratory, and all ten steps came out too large in size. Only two join a III–V to a II–VI, and both came out about 0.2 eV too small. The other two, with silicon and copper chloride, came out 0.6 eV too small, and silicon-rich layers were left out of these rules after that was seen. Ten were measured on (001), where the offset depends on the interface's make-up, and all were calculated on (110). Barriers for electrons missed by 0.34 on average, their changes were no better than predicting none, and the gaps weren't scored.", "properties": {"barrier for holes": {"bar": "missed, with values 0.38 eV off on average against a bar of 0.34, though its error in a change is 0.17 where predicting no change has 0.49", "least_change_taken_as_resolved": "0.65 eV"}}, "failed": {"barrier for electrons": "an error in a change of 0.34 eV, against a bar of 0.17 and 0.33 for predicting no change"}}, "limits": "The atoms are at rest and the interfaces abrupt. Each layer is taken as coherent and uniform, whether or not it could be grown so. This method's gaps are mostly too small, by up to about 0.3 eV in cubic III–V compounds, 0.5 in cubic II–VI ones and 0.9 in ZnO, so it can close a narrow gap that is really open. Real interfaces between families mix and dope each other, which is left out. Against the centre of the top levels in cells of 256 atoms, in r²SCAN without spin–orbit coupling, an alloy's valence edge was mostly within 0.04 eV, but up to 0.12 too low in alloys of very unlike anions, whose highest, partly localised level lay up to 0.18 above it. The small cell also mixes the valleys, so the conduction edge can lie 0.3 eV above the cell's lowest level, and is then uncertain by about 0.1.", "definition": "A barrier is the step in energy that a carrier meets in passing from the first layer into the second, as the mean of the superlattice's two interfaces. For electrons it is the second layer's conduction edge less the first's, and for holes the first layer's valence edge less the second's.", "barriers_eV": {"HSE06": {"electrons": 0.187, "holes": 0.507}, "HSE06 with spin–orbit coupling": {"electrons": 0.187, "holes": 0.428}}, "alignment_as_calculated": "of type I, with both carriers in the first layer, though its smaller barrier is near enough to zero for the method's error to change the type", "first_layer": {"material": "InAs", "cell": "four atoms", "unstrained_a_by_Vegards_law_A": 6.086, "mean_strain_in_plane_percent": -2.32, "strain_along_growth_axis_percent": 1.82, "mean_tensile_stress_in_plane_GPa": -2.8, "mean_bond_lengths_A": {"In–As": 2.612}, "band_gap_eV": {"HSE06": 0.437, "HSE06 with spin–orbit coupling": 0.372}, "HSE06_valleys_above_conduction_edge_eV": {"Γ": [0.0], "L": [1.31, 1.31, 0.91, 0.91], "X": [1.58, 1.58, 1.32], "Δ": [1.65, 1.65, 1.41]}, "r2SCAN_splitting_of_top_two_valence_bands_eV": 0.134, "structure_before_relaxing": {"cell_A": [[4.204, 0.0, 0.0], [0.0, 5.945, 0.0], [0.0, 0.0, 4.364]], "symbols": ["In", "As", "In", "As"], "positions_A": [[0.0, 0.0, 1.091], [0.0, 1.486, 3.273], [2.102, 2.972, 3.273], [2.102, 4.459, 1.091]]}, "structure_after_relaxing": {"cell_A": [[4.204, 0.0, 0.0], [0.0, 5.945, 0.0], [0.0, 0.0, 4.382]], "symbols": ["In", "As", "In", "As"], "positions_A": [[-0.0, 0.023, 1.095], [0.0, 1.463, 3.286], [2.102, 2.995, 3.286], [2.102, 4.436, 1.095]]}}, "second_layer": {"material": "Hg0.3125Zn0.6875Se0.75Te0.25", "cell": "one special quasirandom structure of 32 atoms", "unstrained_a_by_Vegards_law_A": 5.913, "mean_strain_in_plane_percent": 0.54, "strain_along_growth_axis_percent": -0.57, "mean_tensile_stress_in_plane_GPa": 0.6, "mean_bond_lengths_A": {"Hg–Se": 2.666, "Hg–Te": 2.762, "Zn–Se": 2.48, "Zn–Te": 2.623}, "band_gap_eV": {"HSE06": 1.131, "HSE06 with spin–orbit coupling": 0.986}, "HSE06_valleys_above_conduction_edge_eV": {"Γ": [0.0], "L": [1.32, 1.33, 1.41, 1.41], "X": [2.16, 2.17, 2.08], "Δ": [2.2, 2.22, 2.15]}, "splitting_of_top_two_valence_bands_from_its_parents_under_this_strain_eV": 0.035, "small_cells_own_highest_level_above_the_valence_edge_eV": 0.147, "structure_before_relaxing": {"cell_A": [[8.408, 0.0, 0.0], [0.0, 11.89, 0.0], [0.0, 0.0, 8.335]], "symbols": ["Hg", "Se", "Hg", "Se", "Zn", "Se", "Hg", "Se", "Zn", "Se", "Zn", "Se", "Zn", "Se", "Zn", "Se", "Zn", "Se", "Hg", "Te", "Zn", "Te", "Zn", "Se", "Hg", "Te", "Zn", "Se", "Zn", "Te", "Zn", "Se"], "positions_A": [[0.0, 0.0, 1.042], [0.0, 1.486, 3.126], [2.102, 2.972, 3.126], [2.102, 4.459, 1.042], [0.0, 0.0, 5.21], [0.0, 1.486, 7.293], [2.102, 2.972, 7.293], [2.102, 4.459, 5.21], [0.0, 5.945, 1.042], [0.0, 7.431, 3.126], [2.102, 8.918, 3.126], [2.102, 10.404, 1.042], [0.0, 5.945, 5.21], [0.0, 7.431, 7.293], [2.102, 8.918, 7.293], [2.102, 10.404, 5.21], [4.204, 0.0, 1.042], [4.204, 1.486, 3.126], [6.306, 2.972, 3.126], [6.306, 4.459, 1.042], [4.204, 0.0, 5.21], [4.204, 1.486, 7.293], [6.306, 2.972, 7.293], [6.306, 4.459, 5.21], [4.204, 5.945, 1.042], [4.204, 7.431, 3.126], [6.306, 8.918, 3.126], [6.306, 10.404, 1.042], [4.204, 5.945, 5.21], [4.204, 7.431, 7.293], [6.306, 8.918, 7.293], [6.306, 10.404, 5.21]]}, "structure_after_relaxing": {"cell_A": [[8.408, 0.0, 0.0], [0.0, 11.89, 0.0], [0.0, 0.0, 8.314]], "symbols": ["Hg", "Se", "Hg", "Se", "Zn", "Se", "Hg", "Se", "Zn", "Se", "Zn", "Se", "Zn", "Se", "Zn", "Se", "Zn", "Se", "Hg", "Te", "Zn", "Te", "Zn", "Se", "Hg", "Te", "Zn", "Se", "Zn", "Te", "Zn", "Se"], "positions_A": [[-0.027, 0.005, 0.965], [0.008, 1.317, 3.254], [2.1, 2.937, 3.188], [1.913, 4.55, 1.068], [-0.006, -0.113, 5.204], [-0.086, 1.456, 7.076], [2.097, 2.994, 7.229], [2.072, 4.711, 5.183], [0.061, 6.165, 1.06], [0.002, 7.515, 3.146], [1.993, 8.998, 3.153], [2.145, 10.308, 1.042], [-0.007, 6.086, 5.217], [0.003, 7.531, 7.276], [1.994, 9.005, 7.247], [2.04, 10.408, 5.204], [4.208, -0.212, 1.118], [4.163, 1.206, 3.14], [6.257, 2.864, 3.22], [6.483, 4.43, 0.947], [4.2, -0.216, 5.149], [4.316, 1.342, 7.274], [6.401, 2.96, 7.107], [6.346, 4.599, 5.274], [4.164, 5.916, 1.033], [4.204, 7.576, 3.238], [6.416, 8.974, 3.147], [6.246, 10.28, 1.052], [4.233, 5.89, 5.219], [4.191, 7.598, 7.162], [6.4, 8.992, 7.25], [6.359, 10.387, 5.19]]}}, "superlattice_before_relaxing": {"cell_A": [[8.408, 0.0, 0.0], [0.0, 11.89, 0.0], [0.0, 0.0, 34.157]], "symbols": ["In", "As", "In", "As", "In", "As", "In", "As", "In", "As", "In", "As", "In", "As", "In", "As", "In", "As", "In", "As", "In", "As", "In", "As", "In", "As", "In", "As", "In", "As", "In", "As", "In", "As", "In", "As", "In", "As", "In", "As", "In", "As", "In", "As", "In", "As", "In", "As", "In", "As", "In", "As", "In", "As", "In", "As", "In", "As", "In", "As", "In", "As", "In", "As", "Hg", "Se", "Hg", "Se", "Zn", "Se", "Hg", "Se", "Zn", "Se", "Zn", "Se", "Zn", "Se", "Zn", "Se", "Zn", "Se", "Hg", "Te", "Zn", "Te", "Zn", "Se", "Hg", "Te", "Zn", "Se", "Zn", "Te", "Zn", "Se", "Hg", "Se", "Hg", "Se", "Zn", "Se", "Hg", "Se", "Zn", "Se", "Zn", "Se", "Zn", "Se", "Zn", "Se", "Zn", "Se", "Hg", "Te", "Zn", "Te", "Zn", "Se", "Hg", "Te", "Zn", "Se", "Zn", "Te", "Zn", "Se"], "positions_A": [[0.0, 0.023, 1.095], [0.0, 1.463, 3.286], [2.102, 2.995, 3.286], [2.102, 4.436, 1.095], [0.0, 0.023, 5.477], [0.0, 1.463, 7.668], [2.102, 2.995, 7.668], [2.102, 4.436, 5.477], [0.0, 0.023, 9.859], [0.0, 1.463, 12.05], [2.102, 2.995, 12.05], [2.102, 4.436, 9.859], [0.0, 0.023, 14.241], [0.0, 1.463, 16.432], [2.102, 2.995, 16.432], [2.102, 4.436, 14.241], [0.0, 5.968, 1.095], [0.0, 7.408, 3.286], [2.102, 8.94, 3.286], [2.102, 10.381, 1.095], [0.0, 5.968, 5.477], [0.0, 7.408, 7.668], [2.102, 8.94, 7.668], [2.102, 10.381, 5.477], [0.0, 5.968, 9.859], [0.0, 7.408, 12.05], [2.102, 8.94, 12.05], [2.102, 10.381, 9.859], [0.0, 5.968, 14.241], [0.0, 7.408, 16.432], [2.102, 8.94, 16.432], [2.102, 10.381, 14.241], [4.204, 0.023, 1.095], [4.204, 1.463, 3.286], [6.306, 2.995, 3.286], [6.306, 4.436, 1.095], [4.204, 0.023, 5.477], [4.204, 1.463, 7.668], [6.306, 2.995, 7.668], [6.306, 4.436, 5.477], [4.204, 0.023, 9.859], [4.204, 1.463, 12.05], [6.306, 2.995, 12.05], [6.306, 4.436, 9.859], [4.204, 0.023, 14.241], [4.204, 1.463, 16.432], [6.306, 2.995, 16.432], [6.306, 4.436, 14.241], [4.204, 5.968, 1.095], [4.204, 7.408, 3.286], [6.306, 8.94, 3.286], [6.306, 10.381, 1.095], [4.204, 5.968, 5.477], [4.204, 7.408, 7.668], [6.306, 8.94, 7.668], [6.306, 10.381, 5.477], [4.204, 5.968, 9.859], [4.204, 7.408, 12.05], [6.306, 8.94, 12.05], [6.306, 10.381, 9.859], [4.204, 5.968, 14.241], [4.204, 7.408, 16.432], [6.306, 8.94, 16.432], [6.306, 10.381, 14.241], [8.381, 0.005, 18.493], [0.008, 1.317, 20.782], [2.1, 2.937, 20.715], [1.913, 4.55, 18.596], [8.401, 11.777, 22.732], [8.322, 1.456, 24.604], [2.097, 2.994, 24.757], [2.072, 4.711, 22.711], [0.061, 6.165, 18.588], [0.002, 7.515, 20.674], [1.993, 8.998, 20.68], [2.145, 10.308, 18.57], [8.401, 6.086, 22.745], [0.003, 7.531, 24.804], [1.994, 9.005, 24.775], [2.04, 10.408, 22.732], [4.208, 11.678, 18.646], [4.163, 1.206, 20.668], [6.257, 2.864, 20.748], [6.483, 4.43, 18.475], [4.2, 11.674, 22.676], [4.316, 1.342, 24.802], [6.401, 2.96, 24.635], [6.346, 4.599, 22.802], [4.164, 5.916, 18.561], [4.204, 7.576, 20.766], [6.416, 8.974, 20.675], [6.246, 10.28, 18.579], [4.233, 5.89, 22.747], [4.191, 7.598, 24.69], [6.4, 8.992, 24.778], [6.359, 10.387, 22.718], [8.381, 0.005, 26.807], [0.008, 1.317, 29.097], [2.1, 2.937, 29.03], [1.913, 4.55, 26.91], [8.401, 11.777, 31.047], [8.322, 1.456, 32.919], [2.097, 2.994, 33.071], [2.072, 4.711, 31.025], [0.061, 6.165, 26.902], [0.002, 7.515, 28.989], [1.993, 8.998, 28.995], [2.145, 10.308, 26.885], [8.401, 6.086, 31.06], [0.003, 7.531, 33.119], [1.994, 9.005, 33.089], [2.04, 10.408, 31.047], [4.208, 11.678, 26.96], [4.163, 1.206, 28.983], [6.257, 2.864, 29.062], [6.483, 4.43, 26.789], [4.2, 11.674, 30.991], [4.316, 1.342, 33.117], [6.401, 2.96, 32.949], [6.346, 4.599, 31.116], [4.164, 5.916, 26.875], [4.204, 7.576, 29.08], [6.416, 8.974, 28.989], [6.246, 10.28, 26.894], [4.233, 5.89, 31.061], [4.191, 7.598, 33.005], [6.4, 8.992, 33.092], [6.359, 10.387, 31.032]]}, "superlattice_after_relaxing": {"cell_A": [[8.408, 0.0, 0.0], [0.0, 11.89, 0.0], [0.0, 0.0, 34.157]], "symbols": ["In", "As", "In", "As", "In", "As", "In", "As", "In", "As", "In", "As", "In", "As", "In", "As", "In", "As", "In", "As", "In", "As", "In", "As", "In", "As", "In", "As", "In", "As", "In", "As", "In", "As", "In", "As", "In", "As", "In", "As", "In", "As", "In", "As", "In", "As", "In", "As", "In", "As", "In", "As", "In", "As", "In", "As", "In", "As", "In", "As", "In", "As", "In", "As", "Hg", "Se", "Hg", "Se", "Zn", "Se", "Hg", "Se", "Zn", "Se", "Zn", "Se", "Zn", "Se", "Zn", "Se", "Zn", "Se", "Hg", "Te", "Zn", "Te", "Zn", "Se", "Hg", "Te", "Zn", "Se", "Zn", "Te", "Zn", "Se", "Hg", "Se", "Hg", "Se", "Zn", "Se", "Hg", "Se", "Zn", "Se", "Zn", "Se", "Zn", "Se", "Zn", "Se", "Zn", "Se", "Hg", "Te", "Zn", "Te", "Zn", "Se", "Hg", "Te", "Zn", "Se", "Zn", "Te", "Zn", "Se"], "positions_A": [[-0.022, 0.015, 1.115], [-0.005, 1.493, 3.268], [2.094, 3.019, 3.31], [2.07, 4.55, 1.2], [0.006, 0.045, 5.453], [0.002, 1.502, 7.628], [2.101, 3.032, 7.684], [2.108, 4.465, 5.495], [-0.003, 0.06, 9.809], [-0.007, 1.524, 11.974], [2.106, 3.033, 12.047], [2.098, 4.482, 9.865], [-0.001, 0.057, 14.127], [0.013, 1.503, 16.288], [2.141, 2.979, 16.394], [2.11, 4.474, 14.243], [-0.059, 6.029, 1.123], [-0.013, 7.47, 3.301], [2.093, 8.997, 3.198], [2.063, 10.362, 0.959], [-0.003, 5.988, 5.475], [-0.003, 7.442, 7.667], [2.094, 8.985, 7.63], [2.107, 10.409, 5.425], [-0.007, 6.014, 9.877], [-0.01, 7.42, 12.101], [2.087, 8.961, 12.029], [2.092, 10.411, 9.838], [-0.001, 6.009, 14.338], [0.016, 7.39, 16.582], [2.052, 8.98, 16.385], [2.094, 10.431, 14.206], [4.215, -0.078, 1.133], [4.208, 1.489, 3.248], [6.314, 3.037, 3.23], [6.341, 4.385, 0.984], [4.193, 0.078, 5.468], [4.197, 1.492, 7.681], [6.301, 3.022, 7.629], [6.294, 4.464, 5.437], [4.201, 0.048, 9.881], [4.205, 1.492, 12.081], [6.294, 3.046, 12.006], [6.303, 4.475, 9.814], [4.192, 0.08, 14.308], [4.177, 1.358, 16.608], [6.248, 2.904, 16.304], [6.294, 4.472, 14.207], [4.265, 5.919, 1.245], [4.214, 7.48, 3.324], [6.312, 9.019, 3.257], [6.336, 10.322, 0.988], [4.201, 6.011, 5.482], [4.201, 7.463, 7.647], [6.308, 8.983, 7.653], [6.295, 10.434, 5.467], [4.203, 6.003, 9.807], [4.206, 7.459, 11.97], [6.312, 8.981, 12.061], [6.31, 10.412, 9.858], [4.201, 6.014, 14.134], [4.187, 7.536, 16.236], [6.349, 8.941, 16.416], [6.304, 10.434, 14.253], [8.407, 0.067, 18.372], [0.009, 1.241, 20.783], [2.09, 2.867, 20.744], [1.993, 4.47, 18.576], [8.396, 11.734, 22.756], [8.323, 1.402, 24.643], [2.094, 2.954, 24.767], [2.069, 4.66, 22.708], [0.105, 6.067, 18.625], [0.011, 7.465, 20.698], [2.012, 8.932, 20.752], [2.177, 10.325, 18.681], [8.4, 6.046, 22.755], [0.007, 7.483, 24.813], [2.004, 8.95, 24.796], [2.042, 10.365, 22.769], [4.197, 11.772, 18.582], [4.164, 1.171, 20.694], [6.27, 2.781, 20.818], [6.41, 4.478, 18.611], [4.203, 11.627, 22.685], [4.318, 1.305, 24.797], [6.406, 2.917, 24.679], [6.358, 4.55, 22.838], [4.13, 6.093, 18.311], [4.201, 7.488, 20.726], [6.398, 8.914, 20.706], [6.227, 10.337, 18.675], [4.239, 5.828, 22.732], [4.194, 7.532, 24.692], [6.399, 8.934, 24.793], [6.357, 10.333, 22.739], [8.381, -0.042, 26.859], [0.012, 1.279, 29.15], [2.105, 2.902, 29.055], [1.921, 4.507, 26.922], [8.403, 11.765, 31.12], [8.321, 1.454, 33.025], [2.062, 3.094, 33.275], [2.068, 4.652, 31.052], [0.061, 6.11, 26.892], [0.012, 7.481, 28.963], [2.004, 8.956, 29.002], [2.152, 10.261, 26.895], [8.41, 6.03, 30.992], [-0.004, 7.509, 33.02], [1.998, 8.996, 33.105], [2.047, 10.371, 31.044], [4.209, 11.635, 26.939], [4.17, 1.176, 28.944], [6.264, 2.832, 29.123], [6.477, 4.388, 26.832], [4.204, 11.632, 30.931], [4.313, 1.461, 32.925], [6.425, 3.049, 33.107], [6.365, 4.574, 31.163], [4.162, 5.895, 26.919], [4.215, 7.536, 29.145], [6.427, 8.939, 28.994], [6.244, 10.232, 26.898], [4.227, 5.83, 31.115], [4.202, 7.526, 33.111], [6.401, 8.998, 33.1], [6.361, 10.358, 31.023]]}, "run_times": ["r²SCAN+rVV10 relaxation of a strained layer in VASP, 2 runs (4 to 32 atoms): 188 to 3,747 s each on 16 vCPUs (Intel Xeon).", "r²SCAN and HSE06 levels of a strained layer in VASP, 2 runs (4 to 32 atoms): 167 to 1,599 s each on 16 vCPUs (AMD EPYC, Intel Xeon).", "r²SCAN levels of a strained layer, without and with spin–orbit coupling, in VASP, 2 runs (4 to 32 atoms): 79 to 1,062 s each on 16 vCPUs (Intel Xeon).", "r²SCAN relaxation of the superlattice in VASP (128 atoms): 3,786 s on 60 vCPUs (AMD EPYC)."]}